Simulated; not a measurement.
{"material": "amorphous Si₅₁N₃₁C₉H₉ at 2.381 g/cm³", "family": "covalent amorphous films", "design": {"base": "Si", "second": "N", "second_percent": 31, "third": "C", "third_percent": 9, "fourth": "H", "fourth_percent": 9, "packing": 89}, "nominal_atomic_percent": {"C": 9.0, "H": 9.0, "N": 31.0, "Si": 51.0}, "method": "One cell of this glass, which learned potentials quenched from the melt and DFT then relaxed. One cell's values scatter about the glass's. Springs hindered gas molecules from forming while it was hot, and where there is Si they also hinder any O from bonding to C or H. The density is an input. So fast a quench leaves far more dangling bonds than a real film has, and the composition may really crystallise or unmix. VASP then calculated the cells in r²SCAN+rVV10 at one k-point, without spin. A cell counts as relaxed if no force is over 0.15 eV/Å. A learned potential proposes how the ions follow a strain or a field, and directions in which it slides are pinned. That can leave one cell's modulus a fifth too high. The moduli are Voigt's averages, an upper bound. Neighbours are counted within 0.4 Å of the sum of their covalent radii but not across four-membered rings, and their means are over the atoms other than hydrogen. The mean bond length averages each kind of bond's median, and leaves out bonds to hydrogen. The formation energy is from the elements' crystals and molecules, whose runs had their own cutoff and k-meshes, with no correction. The electrons' responses are plain r²SCAN's. The spectrum is of independent electrons on a finer mesh, with the empty bands raised by HSE06's shift. The index is at 633 nm, from ε∞ in a finite field, with that spectrum's dispersion. A defect's absorption can pull a cell's index below √ε∞.", "check_against_measurements": {"summary": "Against measurements on deposited films, at their measured densities, this method's mean error, and its root-mean-square error in a change, were: Young's modulus 15% high and 31% (9 cases, and 4 with no value); index 31% high and 76% (10 cases, and 7 with no value); dielectric constant κ 4% low and 23% (13 cases, and 1 with no value). Over amorphous materials of all sorts, they were 1% high and 2% for 50 bond lengths, and 1% high and 13% for 53 coordination numbers. The index did no better than predicting no change. No formation energy or thermal conductivity was compared.", "properties": {"Young's modulus": {"bar": "missed, with an error in a change of 31%, against a bar of 22% and 143% for predicting no change", "least_change_taken_as_resolved": "37%"}, "dielectric constant κ": {"bar": "missed, with an error in a change of 23%, against a bar of 15% and 40% for predicting no change", "least_change_taken_as_resolved": "27%"}, "mean bond length": {"bar": "missed, with an error in a change of 2.7% among films, against a bar of 2% and 22% for predicting no change", "least_change_taken_as_resolved": "4%"}, "mean coordination number": {"bar": "missed, with an error in a change of 13% (15% among films), against a bar of 10% and 69% for predicting no change", "least_change_taken_as_resolved": "17%"}}, "failed": {"refractive index": "an error in a change of 76%, against a bar of 3.5% and 18% for predicting no change"}}, "atoms_in_the_cell": {"C": 10, "H": 10, "N": 34, "Si": 56}, "density_g_per_cm3": 2.381, "youngs_modulus_gpa": 144.482, "mean_coordination": 3.56, "mean_bond_length_angstrom": 1.923, "formation_energy_ev_per_atom": -0.416, "pressure_gpa": -3.178, "bulk_modulus_gpa": 87.732, "shear_modulus_gpa": 58.947, "failures": [], "structure_from_the_learned_potential": {"cubic_cell_side_angstrom": 11.497, "positions_angstrom": {"C": [[9.189, 1.38, 1.194], [7.949, 8.621, 3.756], [2.777, 0.338, 1.874], [7.87, 6.249, 10.63], [1.235, 9.049, 10.111], [5.041, 10.108, 8.124], [8.239, 0.861, 0.188], [3.226, 4.987, 1.258], [3.762, 6.104, 1.793], [2.481, 11.076, 2.977]], "H": [[7.572, 3.211, 6.94], [10.618, 3.483, 2.132], [6.897, 1.714, 5.181], [4.879, 3.097, 5.089], [2.538, 6.263, 9.415], [5.322, 3.914, 7.964], [7.701, 2.905, 3.023], [3.206, 2.781, 3.19], [0.706, 6.576, 1.623], [2.146, 4.929, 1.099]], "N": [[9.959, 10.371, 9.133], [4.265, 2.162, 0.781], [4.639, 0.79, 6.124], [11.354, 11.493, 0.015], [6.875, 5.97, 2.934], [11.005, 2.977, 11.097], [3.367, 9.886, 5.595], [4.575, 1.558, 8.745], [6.241, 9.915, 5.781], [2.413, 8.092, 3.486], [3.462, 8.921, 0.912], [9.648, 10.046, 1.913], [7.788, 9.219, 11.298], [3.648, 11.128, 10.598], [6.464, 0.141, 10.107], [10.98, 5.97, 11.082], [11.148, 0.467, 3.094], [11.455, 1.118, 9.036], [5.926, 7.686, 0.968], [10.487, 8.699, 11.243], [3.919, 3.886, 10.17], [1.191, 7.306, 1.107], [4.916, 9.148, 3.309], [5.955, 10.62, 1.277], [6.722, 3.119, 10.096], [9.118, 7.182, 1.502], [5.851, 4.71, 0.649], [2.225, 0.384, 7.323], [0.762, 10.474, 5.255], [8.771, 4.305, 0.515], [8.623, 1.532, 8.759], [5.847, 7.745, 9.56], [5.154, 1.127, 3.373], [1.976, 1.919, 10.734]], "Si": [[1.066, 0.218, 4.037], [2.255, 3.437, 9.835], [0.143, 4.907, 4.253], [3.312, 9.53, 3.888], [4.765, 10.578, 6.344], [9.387, 9.694, 3.643], [9.948, 0.459, 8.456], [4.373, 3.837, 0.359], [11.269, 9.02, 4.944], [8.525, 6.545, 8.91], [6.823, 7.764, 10.984], [7.15, 10.874, 0.022], [6.38, 0.007, 2.769], [7.546, 1.521, 10.146], [3.605, 1.495, 7.289], [6.459, 7.075, 7.994], [4.414, 8.572, 9.051], [1.323, 7.176, 4.517], [3.05, 9.472, 10.763], [5.645, 6.124, 1.677], [1.256, 8.711, 8.197], [11.141, 10.065, 10.447], [5.108, 9.128, 1.566], [8.172, 1.463, 2.766], [10.458, 0.047, 1.533], [5.431, 1.742, 4.952], [10.295, 1.443, 6.236], [6.698, 9.334, 7.372], [9.169, 8.802, 0.807], [9.321, 5.962, 0.251], [2.692, 7.646, 1.825], [3.888, 1.719, 2.416], [8.859, 2.819, 7.566], [0.307, 1.486, 10.685], [0.306, 7.61, 11.182], [5.18, 3.134, 9.208], [0.916, 1.458, 7.668], [9.403, 5.463, 4.494], [10.868, 5.879, 6.48], [10.016, 4.743, 8.321], [7.24, 4.486, 11.145], [3.134, 0.938, 0.144], [7.102, 4.688, 4.098], [9.708, 0.475, 4.204], [8.972, 9.035, 8.352], [10.717, 8.179, 7.023], [2.846, 7.027, 8.155], [4.932, 11.478, 9.417], [9.889, 3.053, 0.915], [1.881, 5.814, 6.414], [11.476, 4.46, 10.237], [6.493, 9.59, 4.1], [0.791, 2.577, 5.272], [2.236, 3.418, 7.16], [1.944, 10.328, 6.542], [8.296, 7.025, 3.058]]}}, "structure_relaxed_by_dft": {"cubic_cell_side_angstrom": 11.497, "positions_angstrom": {"C": [[9.198, 1.37, 1.217], [7.936, 8.644, 3.731], [2.673, 0.445, 1.906], [7.871, 6.236, 10.638], [1.241, 9.046, 10.102], [5.042, 10.061, 8.103], [8.27, 0.84, 0.199], [3.228, 4.993, 1.22], [3.768, 6.1, 1.788], [2.497, 11.146, 3.024]], "H": [[7.552, 3.224, 6.981], [10.628, 3.486, 2.162], [6.876, 1.678, 5.132], [4.849, 3.093, 5.188], [2.521, 6.185, 9.314], [5.364, 3.922, 7.962], [7.641, 2.947, 3.021], [3.251, 3.033, 3.212], [0.711, 6.557, 1.607], [2.149, 4.947, 1.025]], "N": [[9.939, 10.355, 9.175], [4.266, 2.162, 0.805], [4.625, 0.749, 6.1], [11.364, 11.484, 0.044], [6.881, 5.939, 2.942], [11.008, 2.956, 11.102], [3.349, 9.849, 5.564], [4.635, 1.531, 8.716], [6.23, 9.893, 5.754], [2.386, 8.14, 3.411], [3.461, 8.933, 0.887], [9.66, 10.056, 1.921], [7.797, 9.196, 11.295], [3.688, 11.112, 10.567], [6.489, 0.119, 10.117], [10.977, 5.959, 11.059], [11.17, 0.491, 3.149], [11.473, 1.058, 9.065], [5.929, 7.677, 0.963], [10.492, 8.692, 11.26], [3.924, 3.836, 10.153], [1.205, 7.271, 1.072], [4.905, 9.151, 3.291], [5.963, 10.618, 1.277], [6.726, 3.103, 10.113], [9.128, 7.18, 1.512], [5.861, 4.705, 0.639], [2.292, 0.256, 7.431], [0.746, 10.56, 5.318], [8.784, 4.293, 0.52], [8.636, 1.54, 8.794], [5.833, 7.704, 9.544], [5.079, 1.204, 3.342], [1.995, 1.884, 10.737]], "Si": [[1.103, 0.349, 4.156], [2.262, 3.394, 9.819], [0.316, 5.098, 4.355], [3.289, 9.544, 3.836], [4.744, 10.539, 6.322], [9.363, 9.733, 3.653], [9.95, 0.444, 8.48], [4.379, 3.831, 0.348], [11.248, 9.13, 4.961], [8.548, 6.537, 8.93], [6.82, 7.743, 10.978], [7.17, 10.842, 0.03], [6.296, 0.06, 2.757], [7.551, 1.514, 10.158], [3.614, 1.449, 7.291], [6.485, 7.059, 7.985], [4.385, 8.527, 9.02], [1.236, 7.37, 4.446], [3.062, 9.46, 10.735], [5.651, 6.112, 1.681], [1.227, 8.675, 8.192], [11.153, 10.058, 10.468], [5.102, 9.118, 1.552], [8.143, 1.496, 2.766], [10.493, 0.051, 1.579], [5.398, 1.744, 4.948], [10.269, 1.438, 6.284], [6.699, 9.307, 7.335], [9.177, 8.798, 0.828], [9.322, 5.957, 0.262], [2.698, 7.639, 1.788], [3.767, 1.868, 2.452], [8.848, 2.826, 7.597], [0.323, 1.463, 10.708], [0.303, 7.594, 11.172], [5.2, 3.114, 9.193], [0.968, 1.323, 7.697], [9.474, 5.441, 4.438], [10.795, 5.954, 6.453], [10.041, 4.75, 8.302], [7.254, 4.476, 11.153], [3.186, 0.912, 0.141], [7.105, 4.662, 4.121], [9.689, 0.508, 4.221], [8.986, 9.009, 8.402], [10.698, 8.225, 7.016], [2.799, 6.982, 8.06], [4.961, 11.446, 9.384], [9.909, 3.049, 0.938], [1.921, 5.814, 6.141], [11.474, 4.439, 10.233], [6.478, 9.618, 4.068], [0.746, 2.523, 5.429], [2.207, 3.34, 7.185], [1.954, 10.267, 6.551], [8.299, 7.026, 3.069]]}}, "run_times": ["melt and quenches on learned NEPs in LAMMPS, and an anneal on PET-MAD-S 1.6, 6 runs (105 to 110 atoms): 3,648 to 4,514 s each on 4 vCPUs (AMD EPYC).", "r²SCAN+rVV10 relaxation in VASP, 6 runs (105 to 110 atoms): 328 to 1,316 s each on 16 vCPUs (AMD EPYC, Intel Xeon).", "r²SCAN response to a field in VASP, 3 runs (105 to 110 atoms): 1,101 to 2,171 s each on 16 vCPUs (AMD EPYC, Intel Xeon).", "r²SCAN+rVV10 force constants in VASP, 3 runs (105 to 110 atoms): 697 to 827 s each on 16 vCPUs (AMD EPYC).", "r²SCAN+rVV10 elastic constants in VASP, 6 runs (105 to 110 atoms): 545 to 1,086 s each on 16 vCPUs (AMD EPYC, Intel Xeon).", "HSE06 levels in VASP, 4 runs (105 to 110 atoms): 112 to 174 s each on 16 vCPUs (AMD EPYC, Intel Xeon).", "r²SCAN optical spectrum in VASP, 4 runs (105 to 110 atoms): 308 to 706 s each on 16 vCPUs (AMD EPYC, Intel Xeon).", "r²SCAN response to a field in VASP, with no result: 118 s on 16 vCPUs (AMD EPYC).", "r²SCAN response to a field in VASP (again, by damped steps, as the Born charges had missed their sum rule) (110 atoms): 4,499 s on 16 vCPUs (AMD EPYC)."]}